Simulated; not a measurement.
{"property": "binding of a point defect to a dislocation", "host": "Ge", "host_structure": "diamond-cubic", "dislocation": "Lomer edge dislocation", "burgers_vector": "1/2⟨110⟩, 4.02 Å long", "line": "⟨110⟩", "glide_plane": "{001}", "form": "5/7 ring (rings as seen along the line)", "defect": "S in place of Ge", "series": ["Substitutes for Ge, and its vacancy, at the Lomer edge dislocation in Ge, by defect", "S in place of Ge at the dislocations of Ge, by dislocation", "Substitutional S at the Lomer edge dislocation in diamond-cubic elements, by host"], "definition": "The defect's energy in the perfect crystal less that at its best place found at the core, each over the same cell without it, so that a positive value means attraction. The defect is defined by the atoms added and removed, and may take any shape. The main value has the Fermi level 12% of the way up each method's own gap, which is about as near to the middle as the clean cores stay neutral in HSE06, and on each side the charge that HSE06 makes stable there, among those found. The cores' own bands keep their filling.", "cell": "A periodic cell of 560 atoms, 16.1 Å long along the line, has two straight dislocations of opposite sign. Each lies 20 Å from the nearest other, and the cell was strained to cancel its mean stress, except along the line. One dislocation takes the defect.", "method": "Plane-wave PAW DFT in our DFT code, at 0 K, with no vibrations or spin–orbit coupling. Every run has a cutoff of 330 eV (the middle of its fade, and below the program's default for many elements), with our DFT code's larger frozen core for Ge, and Gaussian smearing of 0.01 eV. r²SCAN relaxed the structures, at its own lattice. The values in HSE06 and a dielectric-dependent r²SCAN hybrid (5.6% exact exchange, which is 1/ε∞ in r²SCAN) are single points on those. Each supercell's energy follows our DFT code's search for lower electronic states, magnetic ones included. The reference is a perfect supercell of 576 atoms with the same length along the line. Forces are under 0.02 eV/Å, at the k-point (¼, ¼, ¼). Charged cells have Kumagai and Oba's correction, with r²SCAN's static permittivity (a mean of 17.7), and the two cells are aligned by the potential at the atoms farthest from the cores. A charge counts only where our own test finds its carriers bound to the defect, and not spread through the cell or along a core. A carrier that only a hybrid's own relaxation would trap is missed.", "search": "At the core the learned potential PET-MAD made 60 relaxations, from unlike sites and from random leaps. At each charge of the main search another learned potential relaxed 40 starts. DFT relaxed 10 structures: the lowest of those and some sites picked for their strain or bonding, and at other charges its own lowest and some with a bond opened. The perfect crystal was searched likewise, with 9 in DFT.", "known_errors": "This kind of calculation missed its small check against measurements. In Si, r²SCAN binds neutral O 44% and neutral B 90% more strongly than measured, and neutral Au 53% more weakly, though measurements average over sites. A weaker check of sites, mostly against images of nitride alloys, passed with 9 of 10: in eight cases in GaN, AlN and diamond (four from one experiment) r²SCAN puts the solute on the observed side of the core, as its size alone would, and in GaN it picks the dislocation that gathers more Al, but not the one that gathers more Mg. Binding energies in other hosts, and the charge levels, are unchecked. In 15 repeats, a cell with 1.8 times the atoms changed r²SCAN's binding by 0.025 eV (3%) on average, and by up to 0.08 eV (20%) for a charged dopant in GaAs. In 5, a longer line changed it by 0.016 eV (1%) on average. In 29 random cases, two searches from different seeds, one twice as wide and neither with exchanges of atoms, gave main values within 0.05 eV in 25. For a vacancy and an interstitial in SiC they differed by 0.6 and 0.7 eV (19 and 66%). In 6 cases the energy at some charge differed by over 0.1 eV, so the other charges and the levels are less sure. On 67 bindings in 14 semiconductors, r²SCAN in VASP differed by 0.024 eV (2%) on average, and at most by 0.18 eV (43%), for Cu in InP. That leaves out five in which VASP ended in another spin state, and those in which it gave no value. In 58 tests of r²SCAN, PBEsol and RPBE on small cells, these settings gave forces within 0.5% of those at 600 eV with the default cores.", "doubts": ["Some of these results are doubtful; see the notes after them."], "charge": {"at_the_core": 2, "in_the_perfect_crystal": 2}, "binding_energy_eV": {"r²SCAN": 1.01, "HSE06": 1.08, "dielectric-dependent r²SCAN hybrid": 1.03}, "by_charge": {"+2": {"r²SCAN at the core": "4 Ge at 2.38–2.46 Å, 0.0 μB", "r²SCAN in the perfect crystal": "4 Ge at 2.53 Å, 0.0 μB", "binding_eV": {"r²SCAN": 1.01, "HSE06": 1.08}}, "+1": {"r²SCAN at the core": "not calculated", "r²SCAN in the perfect crystal": "4 Ge at 2.54–2.56 Å, 1.0 μB"}, "0": {"r²SCAN at the core": "3 Ge at 2.37–2.41 Å, 0.0 μB", "r²SCAN in the perfect crystal": "3 Ge at 2.39 Å, 0.0 μB", "binding_eV": {"r²SCAN": 1.39, "HSE06": 1.41}}, "−1": {"r²SCAN at the core": "not calculated", "r²SCAN in the perfect crystal": "leaves electrons in a band"}, "−2": {"r²SCAN at the core": "leaves electrons in a band", "r²SCAN in the perfect crystal": "3 Ge at 2.27–2.76 Å, 0.0 μB, and metastable, as freeing carriers to a band gains 0.75 eV"}}, "charge_levels": {"about": "Transitions between the charges that count, in eV above the perfect crystal's valence edge, so with no shallow, hydrogen-like ones. HSE06 has only the charges that r²SCAN makes stable in or near its gap, at the core or in the crystal. The core's are given only within the window in which the clean core stays neutral, as judged by the clean array's bands and by opening a bond to trap two carriers.", "HSE06": {"crystal's_gap": 0.77, "in_the_perfect_crystal": {"+2/+1": 0.33, "+1/0": 0.44}, "window": [0.05, 0.14], "at_the_core": "none found", "binding_eV_with_the_Fermi_level_at_the_window's_ends": [1.08, 1.08]}}, "structures_in_r²SCAN": {"about": "Of the main states. Atoms are given in Å from the guest, with z along the line, and at the core y normal to {001}. The crystal's nearest neighbours are 2.46 Å apart. A Löwdin charge depends on its basis, and suits only a comparison of the two places.", "clean_core": {"period_ang": 4.02, "in_8.03_ang_of_line": {"rings_of_3_4_5_or_7_atoms": {"5": 4, "7": 4}, "atoms_without_their_four_usual_neighbours": {}}, "shortest_and_longest_bonds_ang": {"Ge–Ge": [2.37, 2.69]}, "least_and_greatest_bond_angle_deg": [97, 129]}, "at_the_core": {"ang_from_the_core's_middle": 4.5, "side": "the extra half-plane's (compressed)", "clean_site's_Voronoi_volume_percent_over_the_crystal's": -10.7, "clean_site's_neighbours": {"Ge": 4}, "electron's_potential_energy_at_the_clean_site_over_the_far_atoms'_eV": 0.43, "nearest_atoms": "4 Ge at 2.38–2.46 Å", "ang_off_its_site": 0.01, "host_atoms_that_moved_over_0.3_bonds": 0, "Lowdin_charge_e": 0.01, "moment_added_to_the_cell_muB": 0.0, "charge_correction_eV": 0.18, "atoms": ["S 0.00 0.00 0.00", "Ge -1.77 -1.58 0.00", "Ge 1.77 -1.58 0.00", "Ge 0.00 1.34 2.07", "Ge 0.00 1.34 -2.07", "Ge 1.24 -2.86 -2.03", "Ge -1.24 -2.86 -2.03", "Ge 1.24 -2.86 2.03", "Ge -1.24 -2.86 2.03", "Ge 3.77 -0.23 0.00", "Ge -3.77 -0.23 0.00", "Ge -2.03 2.59 -1.97", "Ge 2.03 2.59 1.98", "Ge 2.03 2.59 -1.98", "Ge -2.03 2.59 1.98", "Ge 0.00 -0.04 4.04", "Ge 0.00 -0.04 -4.04"]}, "in_the_perfect_crystal": {"nearest_atoms": "4 Ge at 2.53 Å", "ang_off_its_site": 0.0, "host_atoms_that_moved_over_0.3_bonds": 0, "Lowdin_charge_e": -0.06, "moment_added_to_the_cell_muB": 0.0, "charge_correction_eV": 0.18, "atoms": ["S 0.00 0.00 0.00", "Ge 0.00 2.53 0.00", "Ge -2.39 -0.84 0.00", "Ge 1.19 -0.84 -2.07", "Ge 1.19 -0.84 2.07", "Ge 1.14 -3.31 -1.98", "Ge 3.50 0.03 -1.98", "Ge 1.14 -3.31 1.98", "Ge -1.18 3.26 -2.04", "Ge -3.47 0.02 -2.04", "Ge 3.50 0.03 1.98", "Ge -3.47 0.02 2.04", "Ge 2.36 3.27 0.00", "Ge -2.29 -3.31 0.00", "Ge -1.18 3.26 2.04", "Ge -0.03 0.02 -4.03", "Ge -0.03 0.02 4.03"]}}, "notes_on_the_results": {"doubts": ["In r²SCAN the clean cell would itself take up charge at that Fermi level, so the neutral line isn't the true reference there.", "Our DFT code warned of gap_may_close in HSE06 and the dielectric-dependent r²SCAN hybrid.", "So whatever happens over about 5 Å from a core may owe more to the cell than to a lone dislocation."]}, "run_times": ["r²SCAN relaxation of the host alone in the dipole's cell, with a search for lower electronic states, in our DFT code (560 atoms): 370 s on 32 vCPUs (AMD EPYC).", "a search of a defect's sites and shapes, with the learned potential PET-MAD, 2 runs (560 to 576 atoms): 204 to 330 s each on 16 vCPUs (AMD EPYC).", "r²SCAN relaxation of the defect in the dipole's cell, with a search for lower electronic states, in our DFT code, 10 runs (560 atoms): 27 to 51 s each on one H100.", "relaxations with a learned potential, and not DFT, 8 runs (560 to 576 atoms): 3 to 10 s each on one shared H100.", "HSE06 single point of the defect in the dipole's cell, with a search for lower electronic states, in our DFT code, 2 runs (560 atoms): 49 s each on one H100.", "HSE06 single point of the host alone in the dipole's cell, with a search for lower electronic states, in our DFT code (560 atoms): 45 s on one H200.", "r²SCAN relaxation of carriers that the clean core traps, in the dipole's cell, with a search for lower electronic states, in our DFT code, 2 runs (560 atoms): 383 to 656 s each on 32 vCPUs (AMD EPYC).", "dielectric-dependent r²SCAN hybrid single point of the defect in the dipole's cell, with a search for lower electronic states, in our DFT code (560 atoms): 61 s on one H100.", "dielectric-dependent r²SCAN hybrid single point of the host alone in the dipole's cell, with a search for lower electronic states, in our DFT code (560 atoms): 55 s on one H200.", "r²SCAN relaxation of the host alone in the perfect supercell, with a search for lower electronic states, in our DFT code (576 atoms): 359 s on 32 vCPUs (AMD EPYC).", "r²SCAN relaxation of the defect in the perfect supercell, with a search for lower electronic states, in our DFT code, 9 runs (576 atoms): 28 to 115 s each on one H100.", "HSE06 single point of the defect in the perfect supercell, with a search for lower electronic states, in our DFT code, 4 runs (576 atoms): 50 to 55 s each on one H100.", "HSE06 single point of the host alone in the perfect supercell, with a search for lower electronic states, in our DFT code (576 atoms): 46 s on one H200.", "dielectric-dependent r²SCAN hybrid single point of the defect in the perfect supercell, with a search for lower electronic states, in our DFT code (576 atoms): 62 s on one H100.", "dielectric-dependent r²SCAN hybrid single point of the host alone in the perfect supercell, with a search for lower electronic states, in our DFT code (576 atoms): 62 s on one H200."]}